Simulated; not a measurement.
{"formula": "BaCo(SeO3)2", "space_group": "C2/c", "property": "effective masses", "method": {"name": "r²SCAN+U without spin–orbit coupling or phonons, as the bare bands' conductivity masses, averaged over each edge's carriers at 300 K", "program": "The DFT code and BoltzTraP2 26.3.1"}, "notes": ["A carrier's mass is the harmonic mean over directions.", "The distance to the next band is the least at one k-point, among the states within 0.1 eV of the edge.", "The masses are averaged over magnetic domains.", "The moments are held in their order, which a real crystal may have lost at 300 K. Another order, even of nearly the same energy, can halve or double a heavy mass.", "Values are capped at 50 mₑ. A heavier mass is only rough, and the interpolation's noise can make it far too light.", "These masses can depend strongly on the U, and with the same U two codes differed by a quarter in one of our tests. Real carriers in such a crystal may hop as small polarons, which are left out.", "The remaining notes are on the crystal's structure and ground state.", "In our tests on oxides, the gap in r²SCAN with a U missed measured ones by 0.5 eV on average, and was about as often too wide as too narrow.", "r²SCAN+U can choose the wrong magnetic order, or give one to a crystal that really has none."], "caution": "Some of these results are doubtful; see the notes after them.", "values": {"electron_mass_mₑ": 8.0, "electron_masses_by_direction_mₑ": {"along a": 4.6, "along b": 6.5, "normal to the ab plane": "over 50"}, "electron_density_of_states_mass_mₑ": 5.6, "effective_density_of_conduction_states_at_300_K_per_cm3": 3.3e+20, "distance_to_the_next_conduction_band_of_its_spin_eV": 0.0, "hole_mass_mₑ": 31, "hole_masses_by_direction_mₑ": {"at 9° from a": 20, "along b": 29, "at 9° from the normal to the ab plane": "over 50"}, "hole_density_of_states_mass_mₑ": 13, "effective_density_of_valence_states_at_300_K_per_cm3": 1.2e+21, "distance_to_the_next_valence_band_of_its_spin_eV": 0.0}, "structure": {"cell": {"a": 7.894, "b": 5.291, "c": 15.915, "beta": 95.13}, "sites": [["Ba", "4e", 0, 0.0238, 0.25], ["Co", "4a", 0, 0, 0], ["Se", "8f", 0.1492, 0.4994, 0.4074], ["O", "8f", 0.0386, 0.2232, 0.9034], ["O", "8f", 0.0094, 0.2831, 0.0844], ["O", "8f", 0.1843, 0.4678, 0.3057]], "relaxed_in": "r²SCAN+U (U = 2.3 eV on Co)", "starting_structure": "a calculated one from the Open Quantum Materials Database"}, "ground_state": {"method": "r²SCAN+U", "program": "dft", "energy_above_hull_meV_per_atom": 44, "magnetic_order": "antiferromagnetic"}, "notes_on_the_results": {"notes": ["Electrons: 4.60 mₑ along a, 6.52 along b and 200 normal to the ab plane, with a harmonic mean of 7.98. Their density-of-states mass, with all bands and valleys, is 5.57 mₑ. At the edge's own wavevector, the next band of its spin lies 0.03 eV higher. Among the states within 0.1 eV of the edge, that vertical distance falls to zero.", "Holes: 20.1 mₑ at 9° from a, 29.2 along b and 84 at 9° from the normal to the ab plane, with a harmonic mean of 31.3. Their density-of-states mass, with all bands and valleys, is 13.1 mₑ. At the edge's own wavevector, the next band of its spin lies 0.02 eV lower. Among the states within 0.1 eV of the edge, that vertical distance falls to zero.", "The magnetic cell is twice as large as the crystal's primitive cell. That folds the bands, so the next band can be the same one, brought from another wavevector.", "A check of the slopes at some points suggests that the interpolation makes the holes about 9% too heavy.", "The remaining notes are on the crystal's structure and ground state.", "The crystal lies 44 meV per atom above another structure of this formula, one from the Materials Project in space group Pnma."], "on_the_method": {"known_error": "We have no test on magnets or on bands as narrow as its electrons' and holes', whose masses depend strongly on the functional and the U, and whose real carriers often hop as small polarons."}}, "run_times": {"this_property": ["r²SCAN+U single point with band energies, 5 runs (40 atoms, 64 k-points, spin-polarised): from 69 s (bands at 50 k-points) to 7.0 min (bands at 320 k-points) on 16 vCPUs (AMD EPYC), summing to 22 min.", "BoltzTraP2, band interpolation and Boltzmann transport (40 atoms, 22 bands, 440 irreducible k-points): 7 s on 4 vCPUs (AMD EPYC).", "Together these used 5.8 vCPU-hours."]}}